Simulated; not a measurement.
{"formula": "Ca2SiS4", "space_group": "Ama2", "property": "refractive index and optical absorption", "method": {"name": "r²SCAN by independent particles, moved to HSE06's gap, without excitons, local fields, phonons or spin–orbit coupling", "program": "dft", "known_error": "In our tests on 54 crystals with direct gaps over 1.2 eV, it missed the refractive index measured below the gap by 3% on average, while Abbe numbers were about a quarter too high, and absorption near the edge was often only half the measured."}, "notes": ["Coordinates of k are in the reciprocal axes of the conventional cell.", "The remaining notes are on the crystal's structure and ground state.", "The gap in r²SCAN is typically 20 to 30% too narrow, by our tests."], "caution": "The crystal's structure or ground state is in some doubt; see the notes after the results.", "values": {"refractive_index_at_long_wavelengths": 2.17, "electronic_permittivity": 4.72, "refractive_index_at_589_nm": 2.25, "refractive_index_at_589_nm_by_polarisation": {"along a": 2.25, "along b": 2.23, "along c": 2.27}, "birefringence_at_long_wavelengths": 0.039, "birefringence_at_589_nm": 0.043, "abbe_number": 22, "onset_of_direct_absorption_at_1_per_μm_eV": 4.58, "onset_above_band_gap_eV": 0.39, "onset_of_direct_absorption_at_10_per_μm_eV": 4.95, "direct_absorption_at_589_nm_per_μm": 0, "efficiency_of_an_ideal_solar_cell_0.5_μm_thick_by_direct_absorption_percent": 0.0}, "structure": {"cell": {"a": 9.447, "b": 9.845, "c": 6.836}, "sites": [["Ca", "4a", 0, 0, 0], ["Ca", "4b", 0.25, 0.1885, 0.4451], ["Si", "4b", 0.25, 0.2695, 0.9593], ["S", "4b", 0.25, 0.0787, 0.8093], ["S", "4b", 0.25, 0.4268, 0.7433], ["S", "8c", 0.0671, 0.2739, 0.1395]], "relaxed_in": "r²SCAN", "starting_structure": "a calculated one from the Open Quantum Materials Database"}, "ground_state": {"method": "r²SCAN", "program": "dft", "energy_above_hull_meV_per_atom": 38, "magnetic_order": "none"}, "notes_on_the_results": {"notes": ["Every transition is moved up by 0.67 eV, which makes the least direct gap 4.28 eV, as in HSE06. The band gap in HSE06 is 4.19 eV, and without phonons nothing is absorbed between the two.", "The transition across r²SCAN's least direct gap, at the zone-boundary point k = (0, 1, 0), is forbidden or nearly so: its Kane energy 2|p|²/m is under 0.01 eV. The first transition at that point whose mean Kane energy is 1 eV or more lies 1.11 eV higher.", "Direct absorption that is under 1 per μm, but can still matter in a thick piece, begins at the least direct gap of 4.28 eV.", "The polarisations' onsets lie close together: their spread, from where one reaches 1 per μm to where all do, is 0.04 eV.", "Up to 11 eV, the mean ε₂, smoothed by 0.1 eV, has a peak of 9.0 at 6.3 eV.", "The onsets share the error of HSE06's gap. In our tests on crystals other than halides to which it gave 4 to 6 eV, HSE06 missed 14 measured band gaps by 0.4 eV on average, nearly always too narrow, and 28 edges of absorption by as much, either way.", "The remaining notes are on the crystal's structure and ground state.", "The crystal lies 38 meV per atom above another structure of this formula, one from the Materials Project in space group Pnma."]}, "run_times": {"this_property": ["HSE06 single point with band energies (14 atoms, 18 k-points, bands at 8 k-points): 16 s on 16 vCPUs (AMD EPYC).", "r²SCAN single point with independent-particle optics (14 atoms, 48 k-points, 24-point k-mesh for the optics, 128 bands, k·p interpolation between the k-points): 43 s on 4 vCPUs (AMD EPYC).", "r²SCAN single point with independent-particle optics (14 atoms, 48 k-points, 1 k-point for the optics, 51 empty bands): 13 s on 4 vCPUs (AMD EPYC).", "Together these used 8.0 vCPU-minutes."]}}